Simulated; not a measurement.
{"formula": "ZrWO4", "space_group": "I4_1/amd", "property": "electronic permittivity and Born charges", "method": {"name": "HSE06 perturbation theory, with the ions held, on the structure from r²SCAN+U (U = 3 eV on W), in its magnetic order", "program": "dft", "known_error": "In our tests of HSE06 on 15 magnetic insulators, beside four in which it gave no value or didn't finish, the electronic permittivity was typically 6% from the measured one, and no crystal's mean error was much over 10%, except in two compounds of Eu, whose values were 20 and 51% too high, but no tested crystal had a moment on a 4d or 5d metal."}, "notes": ["The indices and the reflectance, at normal incidence, hold well below the gap and above the vibrations, and the polarisability is by Clausius and Mossotti's relation. A single permittivity is a mean over directions, and the single index and the reflectance follow from the mean electronic permittivity. The principal indices are listed lowest first, and the birefringence is their spread.", "Tensors have x along a and y in the plane of a and b, and a Born tensor is that of the atom at its site's listed position, with a row for each direction of the field.", "The structure's stability wasn't tested in HSE06.", "The values leave out spin–orbit coupling.", "The remaining notes are on the crystal's structure and ground state.", "The gap in r²SCAN+U may be too narrow, but a U on Mo or W can also open a gap in a crystal that is really a metal.", "The magnetic orders were compared without spin–orbit coupling, which is strong on W, and can change which is lowest.", "r²SCAN+U can choose the wrong magnetic order, or give one to a crystal that really has none."], "caution": "Some of these results are doubtful; see the notes after them.", "values": {"electronic_permittivity": 5.42, "refractive_index": 2.33, "principal_refractive_indices": [2.322, 2.322, 2.339], "birefringence": 0.017, "reflectance_below_the_gap": 0.159, "electronic_polarisability_Å3_per_formula_unit": 9.03, "electronic_permittivity_tensor": [[5.39, 0, 0], [0, 5.39, 0], [0, 0, 5.47]], "born_charges_e": [{"site": "Zr", "mean": 5.62, "tensor": [[5.72, 0, 0], [0, 5.72, 0], [0, 0, 5.44]]}, {"site": "W", "mean": 4.84, "tensor": [[4.73, 0, 0], [0, 4.73, 0], [0, 0, 5.06]]}, {"site": "O", "mean": -2.62, "tensor": [[-2.63, 0, 0], [0, -2.59, -0.17], [0, -0.15, -2.62]]}]}, "structure": {"origin_choice": 2, "cell": {"a": 5.026, "c": 10.055}, "sites": [["Zr", "4a", 0, 0.75, 0.125], ["W", "4b", 0, 0.25, 0.375], ["O", "16f", 0.2561, 0, 0]], "relaxed_in": "r²SCAN+U (U = 3 eV on W)", "starting_structure": "a calculated one from the Alexandria database"}, "ground_state": {"method": "r²SCAN+U", "program": "dft", "energy_above_hull_meV_per_atom": 42, "magnetic_order": "ferromagnetic"}, "notes_on_the_results": {"notes": ["The field's k-mesh was a little too coarse. So HSE06's response is corrected by half of the change that PBEsol+U shows from that mesh to a converged one, since HSE06's electronic permittivity changed by about that share in our tests. Uncorrected, the mean electronic permittivity is 5.31.", "The remaining notes are on the crystal's structure and ground state.", "A U works against bonds between atoms of Mo or W, and favours moments in their place. In this crystal, atoms of Mo or W have moments, and their polyhedra share edges or faces. Not all such neighbours really bond. But if these do, their moments, their couplings and the gap may be false, and a form with shorter bonds may be more stable. An oxide may also seem much more stable than it is: of 36 with such moments, the U lowered the energy above the hull in 28, and by over 100 meV per atom in 11."]}, "run_times": {"this_property": ["HSE06 single point (12 atoms, 16 k-points, spin-polarised): 17 s on 16 vCPUs (AMD EPYC).", "HSE06 DFPT permittivity and Born charges with their ground state (12 atoms, 16 k-points, spin-polarised): 2.9 min on 16 vCPUs (AMD EPYC).", "PBEsol+U single point, 5 runs (12 atoms, spin-polarised): from 3 s (36 k-points, light settings) to 9 s (288 k-points) on 4 vCPUs (Intel Xeon), summing to 32 s.", "PBEsol+U search for the lowest filling of the orbitals, 2 runs (12 atoms, 16 k-points, spin-polarised, light settings): 4 to 10 s each on 4 vCPUs (Intel Xeon).", "PBEsol+U single point with band energies, 4 runs (12 atoms, 288 k-points, spin-polarised): from 11 s (bands at 46 k-points) to 17 s (bands at 47 k-points) on 4 vCPUs, summing to 54 s.", "PBEsol+U DFPT permittivity and Born charges with their ground state (12 atoms, 16 k-points, spin-polarised): 51 s on 4 vCPUs (Intel Xeon Platinum 8175M).", "PBEsol+U DFPT permittivity and Born charges with their ground state (12 atoms, 75 k-points, 144-point k-mesh for the field's response in a reduced basis, 768-point k-mesh for the sum of the electric susceptibility, spin-polarised): 99 s on 16 vCPUs (AMD EPYC).", "Together these used 88 vCPU-minutes."]}}